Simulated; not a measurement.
{"formula": "TlHP2O7", "space_group": "P2_1/c", "property": "relaxed structure and formation energy", "method": {"name": "r²SCAN", "program": "our DFT code", "known_error": "On oxides and halides in our tests, it missed measured formation enthalpies by 0.07 eV per atom and volumes by 1% on average. Its competing phases and elements may have used one too. Put on one zero, their energies agreed within 0.13 meV per atom in nine of ten, but about one magnetic run in fifty ended in another state."}, "notes": ["The values with spin–orbit coupling rest on a further run, with no atom moved. All the others leave it out. In our tests on six compounds, our DFT code and VASP differed by 0.01 eV per atom on average in the coupling's effect on the formation energy.", "The hull is built from a list of measured and predicted phases of these elements, in the same method. Most of those were relaxed by a learned potential and then loosely by DFT, which in a few left the potential's cell as it was.", "Without spin–orbit coupling, which lowers free atoms of Tl, Pb, Bi and Po, the cohesive energy is too high.", "A label such as P1 counts that element's sites, in the structure's order.", "The formation energy is relative to hcp Tl, H₂ molecules, black P (measured enthalpies usually start from red P or else from white P, which lies higher) and O₂ molecules.", "Our list of phases has no other structure of this formula, so none was compared.", "The gap in r²SCAN is typically 20 to 30% too narrow, by our tests."], "structure": {"cell": {"a": 7.278, "b": 9.026, "c": 9.928, "beta": 119.35}, "sites": [["Tl", "4e", 0.0246, 0.2074, -0.0011], ["H", "4e", 0.444, 0.5558, 0.7892], ["P", "4e", 0.0606, 0.0067, 0.7358], ["P", "4e", 0.442, 0.6415, 0.2675], ["O", "4e", -0.0031, 0.5067, 0.3631], ["O", "4e", 0.0606, 0.1709, 0.7036], ["O", "4e", 0.0708, 0.0855, 0.4049], ["O", "4e", 0.2992, 0.5528, 0.3208], ["O", "4e", 0.3221, 0.7235, 0.6735], ["O", "4e", 0.3641, 0.1808, 0.0845], ["O", "4e", 0.4833, 0.5368, 0.1609]], "relaxed_in": "r²SCAN", "before_relaxation": {"source": "a measured one from the Crystallography Open Database", "space_group": "P2_1/c", "cell": {"a": 7.244, "b": 9.093, "c": 9.739, "beta": 119.81}, "sites": [["Tl", "4e", 0.0431, 0.2033, 0.0055], ["H", "4e", 0.4446, 0.5377, 0.8238], ["P", "4e", 0.0484, 0.0021, 0.7278], ["P", "4e", 0.4302, 0.6374, 0.2351], ["O", "4e", 0.0118, 0.511, 0.3646], ["O", "4e", 0.03, 0.1578, 0.692], ["O", "4e", 0.0783, 0.084, 0.4143], ["O", "4e", 0.302, 0.542, 0.3009], ["O", "4e", 0.308, 0.7301, 0.662], ["O", "4e", 0.3847, 0.187, 0.1137], ["O", "4e", 0.484, 0.538, 0.126]]}}, "values": {"formation_energy_eV_per_atom": -1.833, "energy_above_hull_meV_per_atom": 0, "cohesive_energy_eV_per_atom": 4.66, "band_gap_eV": 2.68, "gap_is_direct": false, "least_direct_gap_eV": 2.7, "density_g_per_cm3": 4.43, "volume_Å3_per_atom": 12.92, "magnetic_order": "none", "formation_energy_with_spin_orbit_eV_per_atom": -1.822, "band_gap_with_spin_orbit_eV": 2.68, "least_direct_gap_with_spin_orbit_eV": 2.72, "dimensions_of_bonding": 3, "is_polar": false, "nearest_neighbours_Å": {"H–O": 0.98, "P–O": 1.5, "Tl–O": 2.19}, "neighbours": {"Tl": "6 O at 2.19 to 2.32 Å", "H": "1 O at 0.98 Å, facing 1 O at 1.84 Å (O–H···O 171°)", "P1 and P2": "4 O at 1.50 to 1.61 Å", "O1": "1 P at 1.55 Å and 2 Tl at 2.31 and 2.32 Å", "O2, O3, O5 and O6": "1 P at 1.50 to 1.52 Å and 1 Tl at 2.19 to 2.25 Å (P–O–Tl 128 to 138°)", "O4": "2 P at 1.59 and 1.61 Å (135° apart)", "O7": "1 H at 0.98 Å and 1 P at 1.55 Å"}, "shortest_distances_of_other_pairs_Å": {"Tl–Tl": 3.76}, "lowest_mixture_of_other_formulas": [{"formula": "TlP3O9", "space_group": "Cc", "share_of_atoms": 0.394, "formation_energy_eV_per_atom": -2.019, "structure_is_by_analogy": true}, {"formula": "TlPO4", "space_group": "Cmcm", "share_of_atoms": 0.364, "formation_energy_eV_per_atom": -1.764, "structure_is_from": "the Materials Project"}, {"formula": "H3PO4", "space_group": "P2_1/c", "share_of_atoms": 0.242, "formation_energy_eV_per_atom": -1.61, "structure_is_from": "the Materials Project"}], "energy_above_that_mixture_meV_per_atom": -6}, "measured": ["Measured at 295 K: a = 7.244 Å, b = 9.093 Å, c = 9.739 Å and β = 119.81° (Ivashkevich et al., Acta Crystallographica E, 2007; COD 2212012). The relaxed volume is 2.1% larger. In the measured cell, the relaxed fractional coordinates put the farthest atom 0.37 Å from its measured place.", "Measured: volume 12.65 Å³/atom (295 K, diffraction)."], "notes_on_the_results": {"notes": ["DFT reaches this structure both by itself and after a learned potential has taken the relaxation's first steps. No distortion of lower symmetry was looked for, except any that an order of spins or orbitals brings, so the crystal may be unstable against one.", "Through its 6 O, Tl shares an edge with 1 Tl, and corners with 6 P. Through its 4 O, P1 shares corners with 4 Tl and 1 P (P–O–P 135°). Through its 4 O, P2 shares corners with 2 Tl and 1 P (P–O–P 135°).", "The relaxed crystal is itself among the listed phases, one from the Materials Project, and the Materials Project or the COD lists a sample in its space group.", "No moments survive from a start with parallel spins.", "The band gap is indirect, from a point near k = (0.37, 0.17, 0.17) to Γ. The least direct gap lies at Γ. Here k is in the reciprocal axes of the conventional cell."]}, "run_times": {"relaxation_and_ground_state": ["The learned potential PET-MAD, first guess at the structure, which DFT may not use (44 atoms): 21 s on 4 vCPUs (AMD EPYC).", "Our DFT code, r²SCAN single point, 3 runs (44 atoms): from 17 s (20 k-points, spin-polarised) to 17 s (72 k-points) on 16 vCPUs (AMD EPYC), summing to 51 s.", "Our DFT code, r²SCAN single point (44 atoms, 12 k-points): 18 s on 4 vCPUs (AMD EPYC).", "Our DFT code, r²SCAN relaxation, 2 runs (44 atoms): 20 s (12 k-points, 10 steps) and 26 s (20 k-points, 7 steps) on 16 vCPUs.", "Our DFT code, r²SCAN single point with band energies, 2 runs (44 atoms, 20 k-points): 14 s (bands at 20 k-points) and 25 s (bands at 69 k-points) on 16 vCPUs (AMD EPYC).", "Our DFT code, r²SCAN+SOC single point with band energies (44 atoms, 12 k-points, bands at 15 k-points): 33 s on 16 vCPUs (Intel Xeon).", "Together these used 48 vCPU-minutes."]}}